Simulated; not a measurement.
{"formula": "Cu2SiS3", "space_group": "Fdd2", "property": "electric field gradients and quadrupole couplings", "method": {"name": "r²SCAN", "program": "dft", "known_error": "In our tests on 74 crystals, 83 quadrupole couplings of various elements lay typically 10% from the measured ones, and within 25% four times in five, though small ones can be far off."}, "notes": ["The gradients are for atoms at rest. Vzz is the tensor's principal value of largest size. A coupling is the size of eQVzz/h, for the isotope's tabulated quadrupole moment Q (Stone, IAEA, INDC(NDS)-0833, 2021). A site's number counts its element's sites in the structure's order.", "The remaining notes are on the crystal's structure and ground state.", "r²SCAN puts Cu's and Ag's filled d levels too high, so such a compound's gap is typically 0.6 to 1.1 eV too narrow, and can close."], "caution": "Some of these results are doubtful; see the notes after them.", "structure": {"cell": {"a": 7.361, "b": 22.199, "c": 10.246}, "sites": [["Cu", "8a", 0, 0, 0], ["Cu", "8a", 0, 0, 0.4956], ["Cu", "16b", 0.0045, 0.1707, 0.4965], ["Si", "16b", 0.0182, 0.3338, 0.4975], ["S", "16b", 0.0034, 0.2429, 0.8784], ["S", "16b", 0.0082, 0.0852, 0.3734], ["S", "16b", 0.0122, 0.4145, 0.368]], "relaxed_in": "r²SCAN", "starting_structure": "a calculated one from the Alexandria database"}, "values": {"sites": {"Cu1": {"Vzz_1e21_V_per_m2": 2.79, "asymmetry": 0.63, "Vzz_axis": "at 84° to its shortest bond (to S)", "isotope": "63Cu", "quadrupole_coupling_size_MHz": 14.9, "highest_NQR_line_MHz": 7.91}, "Cu2": {"Vzz_1e21_V_per_m2": 1.26, "asymmetry": 0.98, "isotope": "63Cu", "quadrupole_coupling_size_MHz": 6.72, "highest_NQR_line_MHz": 3.86}, "Cu3": {"Vzz_1e21_V_per_m2": 3.72, "asymmetry": 0.52, "Vzz_axis": "at 62° to its shortest bond (to S)", "isotope": "63Cu", "quadrupole_coupling_size_MHz": 19.8, "highest_NQR_line_MHz": 10.3}, "Si": {"Vzz_1e21_V_per_m2": -3.56, "asymmetry": 0.61}, "S1": {"Vzz_1e21_V_per_m2": 10.7, "asymmetry": 0.19, "isotope": "33S", "quadrupole_coupling_size_MHz": 17.9, "highest_NQR_line_MHz": 9.0}, "S2": {"Vzz_1e21_V_per_m2": 10.5, "asymmetry": 0.08, "isotope": "33S", "quadrupole_coupling_size_MHz": 17.6, "highest_NQR_line_MHz": 8.79}, "S3": {"Vzz_1e21_V_per_m2": -10.3, "asymmetry": 0.77, "isotope": "33S", "quadrupole_coupling_size_MHz": 17.3, "highest_NQR_line_MHz": 9.48}}}, "ground_state": {"method": "r²SCAN", "program": "dft", "energy_above_hull_meV_per_atom": 10, "magnetic_order": "none"}, "notes_on_the_results": {"notes": ["By Löwdin's projections, Cu1's d orbitals hold 9.81 electrons, and dxy + dx²−y² − (dxz + dyz)/2 − dz² is +0.01, with z along the axis of Vzz; Cu2's d orbitals hold 9.81 electrons, and dxy + dx²−y² − (dxz + dyz)/2 − dz² is 0.00, with z along the axis of Vzz; Cu3's d orbitals hold 9.81 electrons, and dxy + dx²−y² − (dxz + dyz)/2 − dz² is +0.01, with z along the axis of Vzz. These counts move charge from anions to cations, so they compare only between sites with like neighbours, and to about 0.03 electron. A positive imbalance makes Vzz more positive, but uneven p orbitals, which aren't counted, often outweigh it.", "Where the asymmetry is near 1, Vzz's sign and axis say little."]}, "run_times": {"this_property": ["r²SCAN single point with electric field gradients (24 atoms, 96 k-points): 19 s on 16 vCPUs (AMD EPYC).", "r²SCAN single point (24 atoms, 96 k-points): 27 s on 16 vCPUs (AMD EPYC).", "Together these used 12 vCPU-minutes."]}}